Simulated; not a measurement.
{"formula": "Sr2CaScSe4", "space_group": "P2/m", "property": "orbital make-up of the electronic states", "method": {"name": "r²SCAN+rVV10, with Löwdin's projections of the states", "program": "our DFT code", "known_error": "In our tests on 61 crystals, our DFT code and VASP agreed within 0.05 eV on a centre and 1 point on a share nine times in ten, but another choice of orbitals often changes a share by 10 to 60% of itself, and typically moves a centre by 0.1 eV, or by 0.3 for an early metal's d and 0.7 for a metal's p."}, "notes": ["Our DFT code projects the states on free atoms' orbitals, made orthogonal by Löwdin's method, and our own script averages over energy, so counts and shares are approximate.", "A shell's centre is the mean energy of the middle 80% of its filled states, over all its element's atoms, and its marks are the means around their 10% and 90% points. Its count includes its share of the bonds, so a formally empty shell has one too.", "Energies are from the Fermi level, and states are counted down to −17 eV. A shell may have gaps between its marks, so its centre is a mean and needn't be a level. Weight in a distant band can pull a mark far out, and the centre too.", "Densities of states are of both spins, and are converged to about 5%, except beside narrow peaks and in dips. Those at the Fermi level are averaged over about 0.1 eV, so beside a steep edge they take in its tail.", "The rest of the states lies in shells that aren't named, such as most elements' outer s, or in no orbital, as between the atoms. Most metals' empty p shells aren't projected on, so their neighbours' counts and shares take in part of that weight.", "The empty d shells of Sr and Ca are projected on for the shares, and not for the counts.", "The d shells of Sr, Ca and Sc are wide enough to take in part of the neighbours' states, so their weight in the filled states and at the Fermi level can be too high.", "These states are calculated without spin–orbit coupling, which would split Se 4p."], "caution": "The crystal's structure or ground state is in some doubt; see the notes after the results.", "values": {"filled_shells": {"Sc 3d": {"electrons_per_atom": 1.8, "centre_eV": -3.16, "lower_mark_eV": null, "upper_mark_eV": -0.1}, "Se 4p": {"electrons_per_atom": 5.2, "centre_eV": -4.29, "lower_mark_eV": -5.4, "upper_mark_eV": -3.4}}, "states_at_the_fermi_level_per_eV_per_atom": 0.31, "mean_states_per_eV_per_atom_in_ranges_from_the_fermi_level": {"−1.5 to 0 eV": 0.083, "−0.3 to 0 eV": 0.26, "0 to 0.3 eV": 0.42, "0 to 1.5 eV": 0.63}, "shares_at_the_fermi_level_percent": {"Sc 3d": 59, "Sr 4d": 23, "Ca 3d": 7, "Se 4p": 6, "the rest": 5}, "states_at_the_fermi_level_per_eV_per_atom_of_its_element": {"Sr 4d": 0.29, "Ca 3d": 0.18, "Sc 3d": 1.49, "Se 4p": 0.035}}, "structure": {"cell": {"a": 7.253, "b": 4.17, "c": 7.306, "beta": 109.18}, "sites": [["Sr", "1a", 0, 0, 0], ["Sr", "1e", 0.5, 0.5, 0], ["Ca", "1f", 0, 0.5, 0.5], ["Sc", "1g", 0.5, 0, 0.5], ["Se", "2m", 0.2534, 0, 0.7281], ["Se", "2n", 0.268, 0.5, 0.2768]], "relaxed_in": "r²SCAN+rVV10", "starting_structure": "a calculated one from the Alexandria database"}, "ground_state": {"method": "r²SCAN+rVV10", "program": "our DFT code", "energy_above_hull_meV_per_atom": 68, "magnetic_order": "ferromagnetic", "kind_of_order_is_decided_in_this_method": false}, "notes_on_the_results": {"notes": ["Part of Sc 3d lies far down, among the s bands, which pull its lower mark down to −8.1 eV, so that isn't given as a value.", "Within 1.5 eV of the Fermi level the density of states, per eV and atom and averaged over about 0.1 eV, is highest (1.09) at the upper end of that range. Unaveraged, it is under 0.002, as in a gap or a very light band, from about −2.69 to −0.79 eV.", "The remaining notes are on the crystal's structure and ground state.", "DFT often gives a metal weak moments that the real one lacks, so this one's may not be real."]}, "run_times": {"this_property": ["Our DFT code, r²SCAN+rVV10 single point with density of states, 6 runs (8 atoms, 1,600-point k-mesh for the density of states, spin-polarised): from 64 s to 2.2 min (both of those: 225 k-points) on 16 vCPUs, summing to 11 min.", "Of these, the runs added for the analysis of the shells (methods run: r²SCAN+rVV10) used 77 vCPU-minutes.", "Of these, the runs added for the analysis of the Fermi level (methods run: r²SCAN+rVV10) used 94 vCPU-minutes.", "A calculation may also rest on runs that weren't added for it."]}}